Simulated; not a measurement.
{"formula": "Sr6Al7O16F", "space_group": "I-42d", "property": "point defect", "of": {"defect": "interstitial O"}, "method": {"name": "r²SCAN supercell at one k-point, searched from several starting structures in PBEsol, relaxed in VASP, given its energies by single points in our DFT code, corrected for its size, and set against HSE06's band edges", "program": "VASP 6.6.1 for the supercells' structures, with our DFT code for their energies, our DFT code for the band edges and the permittivity, and pydefect 0.10.1 for the correction", "known_error": "This sort of defect wasn't checked systematically, but donors' levels deeper than 0.1 eV were 0.4 eV from measured ones on average, and anion vacancies' 0.6 eV; formation energies were 0.5 eV off for Schottky and Frenkel pairs, nearly all in halides, and a like calculation of neutral oxygen vacancies was 0.8 eV off. All those tests but the oxygen vacancies' had VASP's energies for the supercells, and not our DFT code's. The cells weren't relaxed again in our DFT code, which would usually change the energies only slightly."}, "notes": ["Charges from +2 to −2 were calculated, in a supercell of 60 atoms whose images lie 10.7 Å apart. There, at one mean-value k-point, away from Γ, VASP relaxed 22 defect structures with PBEsol, and then, with r²SCAN, the best at each charge that the defect held. A relaxation stops, often at its first step in the second functional, once it is predicted to gain under 4 meV more in the first or 8 meV in the second, and that gain is counted. One that runs out of steps may have up to 50 meV left. The size correction (after Kumagai and Oba) uses a static permittivity of 9.0 to 9.4 by axis.", "The remaining notes are on the crystal's structure and ground state.", "The gap in r²SCAN is typically 20 to 30% too narrow, by our tests."], "caution": "Some of these results are doubtful; see the notes after them.", "structure": {"cell": {"a": 12.376, "c": 12.187}, "sites": [["Sr", "8c", 0, 0, 0.2993], ["Sr", "8d", 0.1057, 0.25, 0.125], ["Sr", "8d", 0.6403, 0.25, 0.125], ["Al", "4a", 0, 0, 0], ["Al", "8d", 0.3731, 0.25, 0.125], ["Al", "16e", 0.0163, 0.7301, 0.392], ["O", "16e", 0.0378, 0.2021, 0.7262], ["O", "16e", 0.048, 0.6021, 0.3373], ["O", "16e", 0.0669, 0.1907, 0.3119], ["O", "16e", 0.1474, 0.7153, 0.8309], ["F", "4b", 0, 0, 0.5]], "relaxed_in": "r²SCAN", "starting_structure": "a guess, made by putting other elements into another crystal's structure, and relaxing or resizing it with learned potentials"}, "values": {"host_band_gap_eV": 5.26, "stable_charges": null, "transition_levels": [{"charges": "+1/0", "above_valence_band_eV": 0.73, "below_conduction_band_eV": 4.53}, {"charges": "0/-1", "above_valence_band_eV": null, "below_conduction_band_eV": null}, {"charges": "-1/-2", "above_valence_band_eV": null, "below_conduction_band_eV": null}], "formation_energy_with_fermi_level_at_valence_band_top_eV": {"+1": 1.02, "0": 1.75, "-1": null, "-2": 7.87}, "formation_energy_with_fermi_level_in_mid_gap_eV": 1.75, "growth_for_these_energies": {"favours_the_defect": "most", "chemical_potentials_from_elements_at_0_K_eV": {"O": -1.1}, "in_equilibrium_with": ["O₂ gas at 1000 K and 1 bar"]}, "opposite_growth": {"chemical_potentials_from_elements_at_0_K_eV": {"O": -5.31}, "in_equilibrium_with": ["solid Sr₃Al₄O₉ (structure by analogy)", "solid Sr₂Al₃O₆F (structure by analogy)", "solid Sr₃AlO₄F from the Materials Project", "solid Sr₆Al₇O₁₆ (structure by analogy)"], "adds_to_formation_energy_eV": 4.21}, "unpaired_electrons": {"+1": 1, "0": 0, "-1": 1, "-2": 0}}, "ground_state": {"method": "r²SCAN", "program": "our DFT code", "energy_above_hull_meV_per_atom": 1, "magnetic_order": "none"}, "notes_on_the_results": {"notes": ["Aligned by the mean electrostatic potential, HSE06's valence-band top lies 0.79 eV below r²SCAN's, and its conduction-band bottom 0.30 eV above r²SCAN's, whose gap is 4.17 eV with the supercell's settings. Unless it is said below, a deep level stays put while those edges move, so its depth changes by that edge's shift.", "The formation energies and levels are from single points in our DFT code with r²SCAN, at the same k-point, on the structures that VASP relaxed: the perfect cell's and the defect's at charges of +1, 0, −1 and −2. The elements' energies are our DFT code's too, as the chemical potentials are. The structures, the spins, the orbitals that decide which states count and the relaxation that follows a capture are VASP's. So are r²SCAN's own gap and band edges above, and the energy by which the perfect crystal traps a carrier, which therefore compares only roughly with the energies here. Any other structure's energy is VASP's, plus the two codes' difference at the nearest of those charges.", "At a charge of −2, it has 3 Sr at 2.33 to 2.74 Å, and one Sr atom has moved 0.8 Å towards it. At a charge of −1, with one unpaired electron and 95% of the atoms' spin on two O, it has 1 Al at 1.95 Å, 1 O at 2.17 Å and 2 Sr at 2.45 to 2.62 Å. At a charge of 0, it has 1 O at 1.52 Å. At a charge of +1, with one unpaired electron and 57% of the atoms' spin on two O, it has 1 O at 1.44 Å.", "From its element at 0 K, whatever else that would form, it costs 1.10 eV less.", "The following capture's numbers are only for information, and aren't settled, since the energy of one of its two charges isn't. At a charge of −1 the defect can capture a hole from the valence-band top, which frees 2.97 eV. The atoms then move, by 4.5 amu^½ Å in mass-weighted distance, and give 2.41 eV to phonons, so the emission peaks at 0.56 eV. Of that relaxation, 0.43 eV is the correction for the cell's size, mostly for the ions' polarisation beyond it. The motion and its forces are only those within the cell. By the forces that set off that motion, the phonons' mean energy is 28 meV, and so the Huang–Rhys factor is 85. That makes the band 0.61 eV wide at half its height in the cold, and 0.87 eV at 300 K. The two states' parabolas cross 0.03 eV up, which is the classical barrier to capture without light. Any error in HSE06's gap passes into these energies.", "A separate search, for the crystal's doping limits, found this defect lower, with a formation energy at the valence-band top of 4.36 eV at a charge of −1 (for a charged state, that is VASP's energy plus the two codes' difference in this study). So which charges are stable isn't settled, nor is any level or energy that this undercuts.", "These numbers aren't settled, and are only for information. The charges that came out stable are +1, 0, −1 and −2. With the Fermi level at the valence-band top, the formation energy came out at 4.72 eV at a charge of −1. Counted from the valence-band top, the runs put the level (0/−1) at 2.97 eV and the level (−1/−2) at 3.14 eV.", "F₂ and O₂ are taken as no richer than at 1000 K and 1 bar, and all else is at 0 K. With the Fermi level less than 1.33 eV below the conduction-band bottom its energy is below zero, so it would form until it had pushed the Fermi level back.", "The level (+1/0) lies inside r²SCAN's own valence band, and would leave the gap if it moved with that edge to HSE06's. By this method, the last hole at a charge of +1 is bound hardly more deeply, if at all, than one that traps itself in the perfect crystal, which gains 1.22 eV with its self-interaction avoided. So it may belong or pass to the host, and that charge may not be stable. Each charge's spin was chosen at a k-point that splits degenerate levels, and in PBEsol unless another came close there, so a higher one may be the true one. Only its likeliest places were calculated, so a lower one may have been missed. Only the nearest neighbours are listed, so longer bonds may be left out. HSE06 often makes so wide a gap too narrow, by a few tenths of an eV or, in the widest, by over 2 eV, so levels may lie further from one edge or both than is given, and one just inside the true gap may be missed. The edges' error also passes into the formation energies of charged states, and of those with a shallow or localised carrier."]}, "run_times": {"this_property": ["Our DFT code, r²SCAN single point (60 atoms, 16 k-points): 46 s on 4 vCPUs (Intel Xeon).", "Our DFT code, HSE06 single point (60 atoms, 2×2×2 k-mesh): 3.4 min on 32 vCPUs (Intel Xeon).", "Our DFT code, r²SCAN single point with band energies (60 atoms, 3×3×3 k-mesh, bands at 4 k-points): 20 s on 16 vCPUs (Intel Xeon).", "Our DFT code, r²SCAN DFPT Γ-point phonons, permittivity and Born charges with their ground state (60 atoms, 16 k-points, further k-points of its own for the field's response): 4.0 min on 16 vCPUs (Intel Xeon).", "pydefect, finite-size charge corrections, 19 runs: 2 to 4 s each on 4 vCPUs, summing to 52 s.", "Our DFT code, r²SCAN single point, 5 runs (1 k-point): from 29 s (60 atoms) to 57 s (61 atoms, spin-polarised, charged cell) on 4 vCPUs (Intel Xeon), summing to 3.3 min.", "Its runs, timed or not, include those on the perfect crystal, and any on an element, but not those behind its hull of competing phases."]}}